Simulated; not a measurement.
{"formula": "Pd3PtSe8", "space_group": "R-3m", "property": "optical response and colour of a metal", "method": {"name": "r²SCAN+rVV10", "program": "dft", "known_error": "In our tests on 21 metals, its reflectance near 633 nm missed the measured one by 4 percentage points in the median, but by 19 to 28 in copper, TiN and AuAl₂, and in an earlier test by 38 in VN."}, "notes": ["The spectrum is that of independent particles, without local fields or spin–orbit coupling. The free electrons' damping isn't calculated, but taken as 0.1 eV. The transitions between bands are smeared by 0.1 eV, and their lifetimes, which would smooth peaks and dips, are left out.", "A reflectance is a flat surface's at normal incidence, and the colour is that of its mirror reflection in daylight. They and ε are means over polarisations. The film is free-standing and has that mean ε, and the sunlight is AM1.5G. The sphere is far smaller than the wavelength, and a value for a range is a mean over photon energy.", "Local fields would change ε most for light polarised perpendicular to its layers.", "The lowest plasmon is taken as the first energy at which ε₁ rises through zero with an ε₂ under 2, or under 5 if that zero is sharp. The strongest peak of energy loss can lie far higher. Over 8 eV ε₁ often grazes zero, so the plasmon can be many eV wide, and another zero could have counted. Its energy hasn't been tested against measurement."], "structure": {"cell": {"a": 7.365, "c": 16.943}, "sites": [["Pd", "9d", 0.5, 0, 0.5], ["Pt", "3b", 0, 0, 0.5], ["Se", "6c", 0, 0, 0.2451], ["Se", "18h", 0.1661, 0.8339, 0.5785]], "relaxed_in": "r²SCAN+rVV10", "starting_structure": "a calculated one from the Alexandria database"}, "values": {"unscreened_plasma_energy_of_free_electrons_eV": 1.52, "polarisation_of_plasmon_and_onset": "none, as they are those of the mean ε", "lowest_plasmon_eV": 19.64, "interband_onset_eV": null, "reflectance_percent": {"450 nm": 51, "550 nm": 53, "633 nm": 50, "650 nm": 50}, "permittivity_at_633_nm": {"ε1": 8.3, "ε2": 22}, "interband_ε2": {"0.5 eV": 5.7, "0.75 eV": 6.5, "1 eV": 14, "1.25 eV": 24, "1.5 eV": 24, "2 eV": 23, "3 eV": 13, "5 eV": 4.7}, "colour_CIELAB": {"L*": 77, "a*": -1, "b*": 1, "C*": 1}, "sunlight_absorbed_by_an_opaque_piece_percent": 49, "daylight_through_a_10_nm_film_percent": 20, "width_of_hyperbolic_range_eV": 0.0, "absorption_of_a_small_sphere_in_water_um2_per_um3": {"400 to 700 nm": 14, "700 to 1350 nm": 3.6}, "mean_interband_ε2_from_800_to_2500_nm": 15}, "ground_state": {"method": "r²SCAN+rVV10", "program": "dft", "energy_above_hull_meV_per_atom": 32, "magnetic_order": "none"}, "notes_on_the_results": {"notes": ["The free electrons' plasma energy is 1.52 eV (1.5 across c and 1.6 along c). The mean ε₁ first rises through zero at 0.28 eV, but with an ε₂ of 10 that is too damped to count as a plasmon. The lowest zero that is sharp, or has little loss, is the plasmon at 19.64 eV.", "Up to 8 eV, the mean ε₂ of the transitions between bands has local peaks of 25 at 1.6 eV, 4.7 at 5.1 eV and 5.9 at 7.0 eV. It is already over 1 at 0.3 eV, the lowest energy that is looked at, so no onset is given. A clear window, in which it stays under 1 just above the plasmon, is looked for only where the plasmon lies under 5 eV.", "At 633 nm, by axis, ε is 8.1 + 27i across c and 8.7 + 14i along c. Depending on the polarisation, it reflects 55% across c and 42% along c, a contrast of 13 points.", "Between 0.5 and 5 eV, a small sphere of it in water absorbs with its most prominent peak at 4.65 eV, where its cross-section for each volume is 81 μm² per μm³ and ε is −1.7 + 3.5i for the polarisation that absorbs most. The sphere's plasmon needs ε₁ near −3.5 and a small ε₂.", "From 4.01 eV to 5.28 eV, ε₁ is negative for one polarisation and positive for another, and that is the widest of several such stretches. But to count as hyperbolic it has to be larger in size than ε₂ in both, and no such range is 0.05 eV wide. Within that stretch it comes nearest at 4.20 eV, where ε is −2.7 + 4.8i across c and 1.4 + 2.4i along c.", "The remaining notes are on the crystal's structure and ground state.", "The crystal's relaxation began in space group C2/m with 12 atoms in the primitive cell, and ended within 0.03 Å of the higher symmetry of space group R-3m."]}, "run_times": {"this_property": ["r²SCAN+rVV10 single point with independent-particle optics (12 atoms, 6×6×6 k-mesh, 198 bands, k·p interpolation between the k-points): 89 s on 16 vCPUs (AMD EPYC)."]}}